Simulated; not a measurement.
{"formula": "Sc2GaC", "space_group": "C2/c", "property": "magnetic ground state among collinear orders", "method": {"name": "r²SCAN", "program": "dft", "known_error": "On metals with no moment on V to Ni or in an f shell in our tests, it told rightly whether a magnet has a net moment or is an antiferromagnet in 4 of 7, gave moments to 7 of 18 that have no magnetic order, and made weak magnets' moments several times too large. Its competing phases and elements may have used any of our builds. Put on one zero, their energies agreed within 0.13 meV per atom in nine of ten, but about one magnetic run in fifty ended in another state."}, "structure": {"cell": {"a": 9.893, "b": 5.711, "c": 15.02, "beta": 102.67}, "sites": [["Sc", "8f", 0.0541, 0.0829, 0.9136], ["Sc", "8f", 0.1111, 0.4159, 0.0835], ["Sc", "8f", 0.2225, 0.417, 0.4165], ["Ga", "4e", 0, 0.5431, 0.25], ["Ga", "8f", 0.1866, 0.1033, 0.2501], ["C", "4c", 0.25, 0.25, 0], ["C", "8f", 0.0825, 0.2473, 0.5]], "relaxed_in": "r²SCAN", "starting_structure": "a calculated one from the Open Quantum Materials Database"}, "values": {"magnetic_order": "none", "kind_of_order_is_decided_in_this_method": true, "net_moment_μB_per_formula_unit": 0.0}, "ground_state": {"method": "r²SCAN", "program": "dft", "energy_above_hull_meV_per_atom": 70}, "notes_on_the_results": {"notes": ["Weak moments appear on a coarse mesh of k-points, but not on the finest."]}}